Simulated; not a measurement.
{"formula": "In2AlSb3", "space_group": "I-4m2", "property": "point defect", "of": {"defect": "Sb on Al's site"}, "method": {"name": "HSE06 supercell at one k-point, with the atoms held where r²SCAN+rVV10 left them after a search in PBEsol, and corrected for its size", "program": "VASP 6.6.1, with our DFT code for the band gap and the permittivities, our DFT code for the step to the valence-band top, and pydefect 0.10.1 for the correction", "known_error": "This sort of defect wasn't checked systematically, but donors' levels deeper than 0.1 eV were 0.3 eV from measured ones on average, and anion vacancies' 0.5 eV. Any check of this hybrid's levels against measurement, here or in the notes, used r²SCAN's step from the supercell's highest filled level to the valence-band top. None was repeated with the hybrid's own step, which is used here. That step is calculated in our DFT code, and is taken to be the same in VASP."}, "notes": ["Charges from +2 to −4 were calculated, in a supercell of 54 atoms whose images lie 13.6 Å apart. There, at one mean-value k-point, away from Γ, VASP relaxed 23 defect structures with PBEsol, and then, with r²SCAN+rVV10, the best at each charge that the defect held. A relaxation stops, often at its first step in the second functional, once it is predicted to gain under 4 meV more in the first or 8 meV in the second, and that gain is counted. One that runs out of steps may have up to 50 meV left. The size correction (after Kumagai and Oba) uses a static permittivity of 14.4 to 14.7 by axis.", "Only the nearest neighbours are listed, so longer bonds may be left out.", "The remaining notes are on the crystal's structure and ground state.", "Without spin–orbit coupling, a narrow gap in r²SCAN+rVV10 of a compound of Sb, Te, Hg or Tl can be too wide as well as too narrow.", "With spin–orbit coupling a gap in r²SCAN+rVV10 is usually too narrow, so it needn't be nearer the real one than the gap without."], "caution": "Some of these results are doubtful; see the notes after them.", "structure": {"cell": {"a": 4.519, "c": 19.214}, "sites": [["In", "4e", 0, 0, 0.3365], ["Al", "2a", 0, 0, 0], ["Sb", "2c", 0, 0.5, 0.25], ["Sb", "4f", 0, 0.5, 0.5762]], "relaxed_in": "r²SCAN+rVV10", "starting_structure": "a calculated one, made by putting other elements into a structure from the Materials Project or the Crystallography Open Database and relaxing it with the learned potential PET-OMat"}, "values": {"host_band_gap_eV": 0.94, "stable_charges": [2, 1, 0], "transition_levels": [{"charges": "+2/+1", "above_valence_band_eV": 0.25, "below_conduction_band_eV": 0.69}, {"charges": "+1/0", "above_valence_band_eV": 0.62, "below_conduction_band_eV": 0.32}]}, "ground_state": {"method": "r²SCAN+rVV10", "program": "our DFT code", "energy_above_hull_meV_per_atom": 8, "magnetic_order": "none"}, "notes_on_the_results": {"notes": ["VASP then ran HSE06 on four of the defect's structures and on the perfect cell, with the atoms held. Those are the states that were stable in r²SCAN or might become so, and the hybrid hasn't tested any other charge. The valence-band top is the perfect cell's highest level, moved by HSE06's own step from its k-point to the true top, and the gap of 0.9 eV is HSE06's by our DFT code. These values leave out spin–orbit coupling, which narrows the ground state's gap by 0.21 eV. The step from the perfect cell's highest filled level to the valence-band top is 0.21 eV, by two HSE06 runs in our DFT code on r²SCAN+rVV10's structures: the perfect supercell at its one k-point, and the crystal's own cell on a k-mesh. Having only one k-point shifts that level, usually downwards through the exact exchange, and counting the step from it cancels that error.", "As the Fermi level rises through the gap, the defect's charge goes from +2 to +1, then 0. (+2/+1) lies 0.25 eV above the valence-band top and 0.69 eV below the conduction-band bottom. (+1/0) lies 0.62 eV above the valence-band top and 0.32 eV below the conduction-band bottom. No negative state was found to be stable in the gap (though the crossing (0/−1) lies only 0.44 eV inside the conduction band).", "Counting from the valence-band top, the study from r²SCAN+rVV10's energies, in the same gap, has (+2/+1) at 0.15 eV; (+1/0) at 0.55 eV.", "At a charge of +2, it has 4 Sb at 2.87 Å, where Al had 4 Sb at 2.69 Å. At a charge of +1, with one unpaired electron and 81% of the atoms' spin on five Sb, it has 4 Sb at 2.89 to 2.92 Å, where Al had 4 Sb at 2.69 Å. At a charge of 0, it has 4 Sb at 2.90 to 2.96 Å, where Al had 4 Sb at 2.69 Å.", "That near the valence-band top, and at so high a charge, (+2/+1) may not lie in the gap at all, given the error of the correction for the cell's size."]}, "run_times": {"this_property": ["Our DFT code, r²SCAN single point, 2 runs (6 atoms): 7 s (75 k-points) and 12 s (243 k-points) on 4 vCPUs (AMD EPYC).", "Our DFT code, r²SCAN single point with band energies, 3 runs (6 atoms, 147 k-points): from 7 s (bands at 4 k-points) to 18 s (bands at 65 k-points) on 4 vCPUs (AMD EPYC), summing to 33 s.", "Our DFT code, HSE06 single point (6 atoms, 72 k-points): 26 s on 16 vCPUs (AMD EPYC).", "Our DFT code, r²SCAN DFPT Γ-point phonons, permittivity and Born charges with their ground state (6 atoms, 243 k-points, further k-points of its own for the field's response): 49 s on 16 vCPUs (AMD EPYC).", "pydefect, finite-size charge corrections, 33 runs: 2 to 4 s each on 4 vCPUs, summing to 73 s.", "Our DFT code, HSE06 single point of the perfect supercell for the step to the valence-band top (54 atoms, 1 k-point): 38 s on 16 vCPUs (Intel Xeon).", "Our DFT code, HSE06 single point with band edges for the step to the valence-band top (6 atoms, 108 k-points): 25 s on 16 vCPUs (Intel Xeon).", "Its runs, timed or not, include those on the perfect crystal, and the semilocal search for the defect's structures."]}}